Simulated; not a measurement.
{"series": "Wet etching of Hf(OH)₂F–OHf(OH)₃, with 3 further water molecules", "what_changes": "the etchant", "about": "These values are gathered from the members' own records, and the series may have further members that aren't given here. A pair of members is compared in the methods that have both. The methods disagree on it if two put it in opposite orders, each by more than any stated margin, and it's otherwise too close to tell if one is within that margin. Signs are counted likewise. A percentage is null where the mean size is within the margin. Agreement between methods doesn't show that they're right.", "quantities": [{"quantity": "the free-energy barrier at 25 °C, in kJ/mol, as the largest rise from the separate reactants, their complex or an intermediate", "methods_and_checks": ["Each cluster is a free molecule, whose name gives the bond that breaks after a dash, or as atoms 1 and 2 of its SMILES, and one step's rate isn't a film's etch rate. The functionals' values are def2-TZVPD single points by PySCF 2.15.1, in SMD water unless another continuum is named, on B3LYP-D4's structures, which a learned potential proposed, and with B3LYP-D4's vibrations. Any CCSD(T) is Psi4 1.11's DLPNO, with MP2's correction to the basis limit and ωB97M-V's solvation. The separate reactants are the cluster alone, and the etchant with its waters, each at 1 mol/L but for water, which is pure. Every method's barrier is along the path whose top is the lowest found by ωB97M-V, though it may start from a minimum beside that path, and every method's highest free energy is on that same path, which needn't be the lowest by the other methods. These calculations missed their check against measurements. ωB97M-V's barriers are 13 kJ/mol (17%) off on average for molecules in water, and order 49 of 53 clearly different pairs rightly, but its differences are about as far off as the measured ones are large. Against films' etch rates it's 27 kJ/mol (30%) off for Si, Ge and their compounds, and 44 (54%) too low for metals' oxides. It orders only 24 of 35 clear pairs of films rightly, and wrongly makes nitride faster than silica in dilute HF, and Ge slower than Si in H₂O₂.", "A metal starts with at most four neighbours here, fewer than it has in many solids, and so may react far more easily than its film. Its levels include its uptake of water, which is taken to be fast, so they aren't like for like with a nonmetal's. It can take up only the case's own few waters, which it shares with any second metal, so it may still have too few.", {"for": ["OH⁻", "H₃O⁺ (hydrolysis)"], "about": "Water's own path also runs in such a bath, so a barrier above water's doesn't mean that this etchant slows the step."}, {"for": ["HCl"], "about": "The etchant's parts start together, and the cost of bringing them together from a dilute bath is left out."}], "members": [{"member": "water", "note": "Hydrolysis.", "ωB97M-V": 59.4, "PBE0-D3(BJ)": 51.0, "r²SCAN-D4": 51.4, "LC-ωPBE-D3(BJ)": 58.2, "ωB97M-V in C-PCM": 69.3}, {"member": "OH⁻", "note": "Hydrolysis.", "ωB97M-V": 56.8, "PBE0-D3(BJ)": 50.9, "r²SCAN-D4": 51.6, "LC-ωPBE-D3(BJ)": 57.5, "ωB97M-V in C-PCM": 62.9}, {"member": "H₃O⁺ (hydrolysis)", "note": "Hydrolysis.", "ωB97M-V": 66.1, "PBE0-D3(BJ)": 57.1, "r²SCAN-D4": 58.7, "LC-ωPBE-D3(BJ)": 64.1, "ωB97M-V in C-PCM": 70.7}, {"member": "H₃PO₄", "note": "Binding first.", "ωB97M-V": 51.3, "PBE0-D3(BJ)": 43.8, "r²SCAN-D4": 43.4, "LC-ωPBE-D3(BJ)": 46.6, "ωB97M-V in C-PCM": 72.7}, {"member": "HCl", "note": "Binding first. Its zero leaves out the coming together of Cl⁻ and H₃O⁺ from a dilute bath, whose free energy is +22 kJ/mol by ωB97M-V at 1 mol/L, from three waters round each.", "ωB97M-V": 57.3, "PBE0-D3(BJ)": 49.9, "r²SCAN-D4": 51.0, "LC-ωPBE-D3(BJ)": 56.5, "ωB97M-V in C-PCM": 69.3}, {"member": "H₂O₂, keeping its O–O bond", "note": "Binding first.", "ωB97M-V": 64.5, "PBE0-D3(BJ)": 56.6, "r²SCAN-D4": 57.4, "LC-ωPBE-D3(BJ)": 65.3, "ωB97M-V in C-PCM": 75.4}], "agreement": {"margin": 4.0, "all methods": {"on_each_member's_sign": {"agree": 6, "disagree": 0}, "on_each_pair's_order": {"agree": 4, "disagree": 1, "too_close_to_tell": 10}}, "PBE0-D3(BJ) against ωB97M-V": {"on_each_member's_sign": {"agree": 6, "disagree": 0}, "on_each_pair's_order": {"agree": 11, "disagree": 0, "too_close_to_tell": 4}, "mean_difference": -7.68, "mean_absolute_difference_as_percent_of_the_mean_size": 13.0, "mean_absolute_difference_in_changes_between_members_as_percent_of_their_mean_size": 19.1}, "r²SCAN-D4 against ωB97M-V": {"on_each_member's_sign": {"agree": 6, "disagree": 0}, "on_each_pair's_order": {"agree": 11, "disagree": 0, "too_close_to_tell": 4}, "mean_difference": -6.98, "mean_absolute_difference_as_percent_of_the_mean_size": 11.8, "mean_absolute_difference_in_changes_between_members_as_percent_of_their_mean_size": 19.3}, "LC-ωPBE-D3(BJ) against ωB97M-V": {"on_each_member's_sign": {"agree": 6, "disagree": 0}, "on_each_pair's_order": {"agree": 11, "disagree": 0, "too_close_to_tell": 4}, "mean_difference": -1.2, "mean_absolute_difference_as_percent_of_the_mean_size": 2.9, "mean_absolute_difference_in_changes_between_members_as_percent_of_their_mean_size": 36.3}, "ωB97M-V in C-PCM against ωB97M-V": {"on_each_member's_sign": {"agree": 6, "disagree": 0}, "on_each_pair's_order": {"agree": 4, "disagree": 1, "too_close_to_tell": 10}, "mean_difference": 10.8, "mean_absolute_difference_as_percent_of_the_mean_size": 18.3, "mean_absolute_difference_in_changes_between_members_as_percent_of_their_mean_size": 103.5}}}, {"quantity": "the path's highest free energy above the separate reactants at 25 °C, in kJ/mol", "methods_and_checks": ["Each cluster is a free molecule, whose name gives the bond that breaks after a dash, or as atoms 1 and 2 of its SMILES, and one step's rate isn't a film's etch rate. The functionals' values are def2-TZVPD single points by PySCF 2.15.1, in SMD water unless another continuum is named, on B3LYP-D4's structures, which a learned potential proposed, and with B3LYP-D4's vibrations. Any CCSD(T) is Psi4 1.11's DLPNO, with MP2's correction to the basis limit and ωB97M-V's solvation. The separate reactants are the cluster alone, and the etchant with its waters, each at 1 mol/L but for water, which is pure. Every method's barrier is along the path whose top is the lowest found by ωB97M-V, though it may start from a minimum beside that path, and every method's highest free energy is on that same path, which needn't be the lowest by the other methods. These calculations missed their check against measurements. ωB97M-V's barriers are 13 kJ/mol (17%) off on average for molecules in water, and order 49 of 53 clearly different pairs rightly, but its differences are about as far off as the measured ones are large. Against films' etch rates it's 27 kJ/mol (30%) off for Si, Ge and their compounds, and 44 (54%) too low for metals' oxides. It orders only 24 of 35 clear pairs of films rightly, and wrongly makes nitride faster than silica in dilute HF, and Ge slower than Si in H₂O₂.", "A metal starts with at most four neighbours here, fewer than it has in many solids, and so may react far more easily than its film. Its levels include its uptake of water, which is taken to be fast, so they aren't like for like with a nonmetal's. It can take up only the case's own few waters, which it shares with any second metal, so it may still have too few.", {"for": ["OH⁻", "H₃O⁺ (hydrolysis)"], "about": "Water's own path also runs in such a bath, so a barrier above water's doesn't mean that this etchant slows the step."}, {"for": ["HCl"], "about": "The etchant's parts start together, and the cost of bringing them together from a dilute bath is left out."}], "members": [{"member": "water", "ωB97M-V": -65.5, "PBE0-D3(BJ)": -41.1, "r²SCAN-D4": -62.3, "LC-ωPBE-D3(BJ)": -62.4, "ωB97M-V in C-PCM": -109.0}, {"member": "OH⁻", "ωB97M-V": -108.5, "PBE0-D3(BJ)": -77.7, "r²SCAN-D4": -98.8, "LC-ωPBE-D3(BJ)": -98.8, "ωB97M-V in C-PCM": -167.2}, {"member": "H₃O⁺ (hydrolysis)", "ωB97M-V": -79.8, "PBE0-D3(BJ)": -55.1, "r²SCAN-D4": -71.6, "LC-ωPBE-D3(BJ)": -75.2, "ωB97M-V in C-PCM": -116.1}, {"member": "H₃PO₄", "ωB97M-V": -105.0, "PBE0-D3(BJ)": -85.4, "r²SCAN-D4": -103.2, "LC-ωPBE-D3(BJ)": -102.3, "ωB97M-V in C-PCM": -138.3}, {"member": "HCl", "ωB97M-V": -100.1, "PBE0-D3(BJ)": -71.0, "r²SCAN-D4": -85.6, "LC-ωPBE-D3(BJ)": -96.3, "ωB97M-V in C-PCM": -144.1}, {"member": "H₂O₂, keeping its O–O bond", "ωB97M-V": -70.6, "PBE0-D3(BJ)": -46.6, "r²SCAN-D4": -77.5, "LC-ωPBE-D3(BJ)": -62.3, "ωB97M-V in C-PCM": -111.1}], "agreement": {"margin": 4.0, "all methods": {"on_each_member's_sign": {"agree": 6, "disagree": 0}, "on_each_pair's_order": {"agree": 10, "disagree": 3, "too_close_to_tell": 2}}, "PBE0-D3(BJ) against ωB97M-V": {"on_each_member's_sign": {"agree": 6, "disagree": 0}, "on_each_pair's_order": {"agree": 14, "disagree": 0, "too_close_to_tell": 1}, "mean_difference": 25.4, "mean_absolute_difference_as_percent_of_the_mean_size": 28.8, "mean_absolute_difference_in_changes_between_members_as_percent_of_their_mean_size": 21.2}, "r²SCAN-D4 against ωB97M-V": {"on_each_member's_sign": {"agree": 6, "disagree": 0}, "on_each_pair's_order": {"agree": 13, "disagree": 1, "too_close_to_tell": 1}, "mean_difference": 5.08, "mean_absolute_difference_as_percent_of_the_mean_size": 8.4, "mean_absolute_difference_in_changes_between_members_as_percent_of_their_mean_size": 40.1}, "LC-ωPBE-D3(BJ) against ωB97M-V": {"on_each_member's_sign": {"agree": 6, "disagree": 0}, "on_each_pair's_order": {"agree": 12, "disagree": 0, "too_close_to_tell": 3}, "mean_difference": 5.37, "mean_absolute_difference_as_percent_of_the_mean_size": 6.1, "mean_absolute_difference_in_changes_between_members_as_percent_of_their_mean_size": 15.2}, "ωB97M-V in C-PCM against ωB97M-V": {"on_each_member's_sign": {"agree": 6, "disagree": 0}, "on_each_pair's_order": {"agree": 12, "disagree": 1, "too_close_to_tell": 2}, "mean_difference": -42.7, "mean_absolute_difference_as_percent_of_the_mean_size": 48.4, "mean_absolute_difference_in_changes_between_members_as_percent_of_their_mean_size": 45.2}}}, {"quantity": "the free energy of the whole reaction with the neutral reagent, between separate molecules with no explicit water at 25 °C, in kJ/mol", "methods_and_checks": ["Each cluster is a free molecule, whose name gives the bond that breaks after a dash, or as atoms 1 and 2 of its SMILES, and one step's rate isn't a film's etch rate. The functionals' values are def2-TZVPD single points by PySCF 2.15.1, in SMD water unless another continuum is named, on B3LYP-D4's structures, which a learned potential proposed, and with B3LYP-D4's vibrations. Any CCSD(T) is Psi4 1.11's DLPNO, with MP2's correction to the basis limit and ωB97M-V's solvation. The separate reactants are the cluster alone, and the etchant with its waters, each at 1 mol/L but for water, which is pure.", "Against eight measured equilibria, ωB97M-V's net reactions are 28 kJ/mol (109%) too favourable for the four in which HF replaces a borate's OH, and 6 (47%) off on average for the rest."], "members": [{"member": "water", "ωB97M-V": 3.7, "PBE0-D3(BJ)": 5.6, "r²SCAN-D4": 5.7, "LC-ωPBE-D3(BJ)": 3.1, "CCSD(T)": 11.0, "ωB97M-V in C-PCM": -1.0}, {"member": "H₃PO₄", "ωB97M-V": -14.9, "PBE0-D3(BJ)": -13.7, "r²SCAN-D4": -11.3, "LC-ωPBE-D3(BJ)": -17.9, "CCSD(T)": -8.9, "ωB97M-V in C-PCM": -3.9}, {"member": "HCl", "ωB97M-V": -29.3, "PBE0-D3(BJ)": -31.6, "r²SCAN-D4": -29.2, "LC-ωPBE-D3(BJ)": -28.6, "CCSD(T)": -22.2, "ωB97M-V in C-PCM": -33.4}, {"member": "H₂O₂, keeping its O–O bond", "ωB97M-V": 3.7, "PBE0-D3(BJ)": 7.7, "r²SCAN-D4": 0.0, "LC-ωPBE-D3(BJ)": 6.9, "CCSD(T)": 5.6, "ωB97M-V in C-PCM": -2.4}], "agreement": {"margin": 4.0, "all methods": {"on_each_member's_sign": {"agree": 1, "disagree": 0, "too_close_to_tell": 3}, "on_each_pair's_order": {"agree": 3, "disagree": 0, "too_close_to_tell": 3}}, "PBE0-D3(BJ) against ωB97M-V": {"on_each_member's_sign": {"agree": 2, "disagree": 0, "too_close_to_tell": 2}, "on_each_pair's_order": {"agree": 5, "disagree": 0, "too_close_to_tell": 1}, "mean_difference": 1.2, "mean_absolute_difference_as_percent_of_the_mean_size": 18.2, "mean_absolute_difference_in_changes_between_members_as_percent_of_their_mean_size": 16.7}, "r²SCAN-D4 against ωB97M-V": {"on_each_member's_sign": {"agree": 2, "disagree": 0, "too_close_to_tell": 2}, "on_each_pair's_order": {"agree": 5, "disagree": 0, "too_close_to_tell": 1}, "mean_difference": 0.5, "mean_absolute_difference_as_percent_of_the_mean_size": 18.2, "mean_absolute_difference_in_changes_between_members_as_percent_of_their_mean_size": 20.2}, "LC-ωPBE-D3(BJ) against ωB97M-V": {"on_each_member's_sign": {"agree": 2, "disagree": 0, "too_close_to_tell": 2}, "on_each_pair's_order": {"agree": 5, "disagree": 0, "too_close_to_tell": 1}, "mean_difference": 0.075, "mean_absolute_difference_as_percent_of_the_mean_size": 14.5, "mean_absolute_difference_in_changes_between_members_as_percent_of_their_mean_size": 16.9}, "CCSD(T) against ωB97M-V": {"on_each_member's_sign": {"agree": 2, "disagree": 0, "too_close_to_tell": 2}, "on_each_pair's_order": {"agree": 5, "disagree": 0, "too_close_to_tell": 1}, "mean_difference": 5.58, "mean_absolute_difference_as_percent_of_the_mean_size": 43.2, "mean_absolute_difference_in_changes_between_members_as_percent_of_their_mean_size": 14.7}, "ωB97M-V in C-PCM against ωB97M-V": {"on_each_member's_sign": {"agree": 1, "disagree": 0, "too_close_to_tell": 3}, "on_each_pair's_order": {"agree": 3, "disagree": 0, "too_close_to_tell": 3}, "mean_difference": -0.975, "mean_absolute_difference_as_percent_of_the_mean_size": 50.2, "mean_absolute_difference_in_changes_between_members_as_percent_of_their_mean_size": 44.1}}}]}